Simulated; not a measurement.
{"formula": "CaAl2O4", "space_group": "P2_1/c", "property": "shifts of the vibrations at Γ with pressure", "method": {"name": "harmonic modes at Γ, from force constants by perturbation theory in r²SCAN, in cells with 2% less and more volume, with the shape and atoms relaxed", "program": "The DFT code, with our own scripts for the modes and their slopes", "known_error": "In our tests on 14 insulators without moments, half of 62 measured slopes, all under 10 cm⁻¹ per GPa, were met within 0.4, and nine in ten within 1.1."}, "notes": ["A Grüneisen parameter is −d ln ν/d ln V, and a slope is that times the frequency over the bulk modulus, both at zero pressure and 0 K.", "In our tests, two codes' Grüneisen parameters differed by up to 0.15 for lines above 170 cm⁻¹, and mostly by up to 0.4 for those from 90 to 150, and none under 90 was compared. For a line near 90 cm⁻¹ that pressure softens fast, they were −5.9 and −4.4.", "Polar modes are taken at their transverse frequencies.", "The cell's angles change too, so the axes' changes needn't add up to the volume's.", "The remaining notes are on the crystal's structure and ground state.", "The measured crystal that matches it was made under high pressure, and may be only metastable at normal pressure.", "A real form can lie above another if it is made at high pressure or temperature. DFT can also misrank two forms, as r²SCAN puts rutile above anatase, and hcp Co above bcc.", "The gap in r²SCAN is typically 20 to 30% too narrow, by our tests."], "caution": "The crystal's structure or ground state is in some doubt; see the notes after the results.", "structure": {"cell": {"a": 7.937, "b": 8.604, "c": 10.274, "beta": 94.99}, "sites": [["Ca", "4e", 0.0008, 0.2141, 0.128], ["Ca", "4e", 0.4653, 0.2413, 0.1461], ["Al", "4e", 0.1787, 0.5559, 0.1388], ["Al", "4e", 0.2255, 0.0591, 0.3682], ["Al", "4e", 0.2934, 0.6081, 0.6162], ["Al", "4e", 0.304, 0.0976, 0.8901], ["O", "4e", 0.0212, 0.5156, 0.8301], ["O", "4e", 0.151, 0.7424, 0.0726], ["O", "4e", 0.2147, 0.0654, 0.0393], ["O", "4e", 0.23, 0.2442, 0.2921], ["O", "4e", 0.2712, 0.0777, 0.5376], ["O", "4e", 0.2844, 0.5752, 0.2974], ["O", "4e", 0.3495, 0.5665, 0.7824], ["O", "4e", 0.4886, 0.6578, 0.5612]], "relaxed_in": "r²SCAN", "starting_structure": "a measured one from the Crystallography Open Database"}, "values": {"highest_mode_slope_cm-1_per_GPa": 3.8, "highest_mode_gruneisen_parameter": 0.36, "least_gruneisen_parameter_of_modes_from_50_cm-1": null, "modes": [{"frequency_cm-1": 75, "symmetry": "Au", "allowed_in": "infrared", "gruneisen_parameter": 2.0, "slope_cm-1_per_GPa": 1.7, "kinetic_energy_and_motion": "Ca 42%, O 40%, Al 18%"}, {"frequency_cm-1": 88, "symmetry": "Bg", "allowed_in": "Raman", "gruneisen_parameter": 1.3, "slope_cm-1_per_GPa": 1.3, "kinetic_energy_and_motion": "O 47%, Ca 45%"}, {"frequency_cm-1": 90, "symmetry": "Ag", "allowed_in": "Raman", "gruneisen_parameter": 10.9, "slope_cm-1_per_GPa": 11.4, "kinetic_energy_and_motion": "Ca 45%, O 44%"}, {"frequency_cm-1": 93, "symmetry": "Au", "allowed_in": "infrared", "gruneisen_parameter": 0.2, "slope_cm-1_per_GPa": 0.2, "kinetic_energy_and_motion": "O 49%, Ca 32%, Al 18%"}, {"frequency_cm-1": 95, "symmetry": "Bg", "allowed_in": "Raman", "gruneisen_parameter": 0.1, "slope_cm-1_per_GPa": 0.1, "kinetic_energy_and_motion": "O 61%, Al 20%, Ca 19%"}, {"frequency_cm-1": 99, "symmetry": "Bu", "allowed_in": "infrared", "gruneisen_parameter": 4.5, "slope_cm-1_per_GPa": 5.2, "kinetic_energy_and_motion": "Ca 49%, O 39%"}, {"frequency_cm-1": 107, "symmetry": "Bu", "allowed_in": "infrared", "gruneisen_parameter": 3.4, "slope_cm-1_per_GPa": 4.2, "kinetic_energy_and_motion": "O 45%, Ca 39%, Al 17%"}, {"frequency_cm-1": 107, "symmetry": "Bg", "allowed_in": "Raman", "gruneisen_parameter": 0.6, "slope_cm-1_per_GPa": 0.8, "kinetic_energy_and_motion": "O 49%, Al 26%, Ca 25%"}, {"frequency_cm-1": 113, "symmetry": "Bu", "allowed_in": "infrared", "gruneisen_parameter": -1.1, "slope_cm-1_per_GPa": -1.5, "kinetic_energy_and_motion": "Ca 46%, O 40%"}, {"frequency_cm-1": 115, "symmetry": "Ag", "allowed_in": "Raman", "gruneisen_parameter": 1.7, "slope_cm-1_per_GPa": 2.2, "kinetic_energy_and_motion": "O 62%, Al 24%"}, {"frequency_cm-1": 121, "symmetry": "Ag", "allowed_in": "Raman", "gruneisen_parameter": 1.4, "slope_cm-1_per_GPa": 1.9, "kinetic_energy_and_motion": "Ca 59%, O 25%, Al 16%"}, {"frequency_cm-1": 125, "symmetry": "Bg", "allowed_in": "Raman", "gruneisen_parameter": 4.7, "slope_cm-1_per_GPa": 6.8, "kinetic_energy_and_motion": "Ca 77%, O 18%"}, {"frequency_cm-1": 133, "symmetry": "Au", "allowed_in": "infrared", "gruneisen_parameter": 1.9, "slope_cm-1_per_GPa": 2.9, "kinetic_energy_and_motion": "O 60%, Ca 22%, Al 17%"}, {"frequency_cm-1": 135, "symmetry": "Au", "allowed_in": "infrared", "gruneisen_parameter": 5.0, "slope_cm-1_per_GPa": 7.9, "kinetic_energy_and_motion": "Ca 48%, O 38%"}, {"frequency_cm-1": 138, "symmetry": "Bg", "allowed_in": "Raman", "gruneisen_parameter": 3.0, "slope_cm-1_per_GPa": 4.9, "kinetic_energy_and_motion": "O 48%, Ca 33%, Al 19%"}, {"frequency_cm-1": 143, "symmetry": "Ag", "allowed_in": "Raman", "gruneisen_parameter": 2.9, "slope_cm-1_per_GPa": 4.8, "kinetic_energy_and_motion": "Ca 61%, O 30%"}, {"frequency_cm-1": 145, "symmetry": "Ag", "allowed_in": "Raman", "gruneisen_parameter": 1.2, "slope_cm-1_per_GPa": 2.1, "kinetic_energy_and_motion": "O 44%, Ca 40%, Al 16%"}, {"frequency_cm-1": 153, "symmetry": "Au", "allowed_in": "infrared", "gruneisen_parameter": 1.6, "slope_cm-1_per_GPa": 2.9, "kinetic_energy_and_motion": "Ca 46%, O 37%, Al 17%"}, {"frequency_cm-1": 155, "symmetry": "Bg", "allowed_in": "Raman", "gruneisen_parameter": 0.5, "slope_cm-1_per_GPa": 0.9, "kinetic_energy_and_motion": "O 42%, Ca 37%, Al 21%"}, {"frequency_cm-1": 162, "symmetry": "Au", "allowed_in": "infrared", "gruneisen_parameter": null, "slope_cm-1_per_GPa": null, "kinetic_energy_and_motion": "O 45%, Ca 31%, Al 25%"}, {"frequency_cm-1": 164, "symmetry": "Ag", "allowed_in": "Raman", "gruneisen_parameter": 0.5, "slope_cm-1_per_GPa": 0.9, "kinetic_energy_and_motion": "O 49%, Ca 35%, Al 17%"}, {"frequency_cm-1": 165, "symmetry": "Bu", "allowed_in": "infrared", "gruneisen_parameter": 1.4, "slope_cm-1_per_GPa": 2.6, "kinetic_energy_and_motion": "O 53%, Ca 31%, Al 16%"}, {"frequency_cm-1": 166, "symmetry": "Ag", "allowed_in": "Raman", "gruneisen_parameter": 0.8, "slope_cm-1_per_GPa": 1.5, "kinetic_energy_and_motion": "O 55%, Al 25%, Ca 19%"}, {"frequency_cm-1": 167, "symmetry": "Bg", "allowed_in": "Raman", "gruneisen_parameter": 0.5, "slope_cm-1_per_GPa": 1.1, "kinetic_energy_and_motion": "Ca 39%, O 38%, Al 23%"}, {"frequency_cm-1": 172, "symmetry": "Bu", "allowed_in": "infrared", "gruneisen_parameter": 2.03, "slope_cm-1_per_GPa": 4.0, "kinetic_energy_and_motion": "O 75%"}, {"frequency_cm-1": 175, "symmetry": "Bg", "allowed_in": "Raman", "gruneisen_parameter": 1.12, "slope_cm-1_per_GPa": 2.3, "kinetic_energy_and_motion": "O 48%, Ca 34%, Al 18%"}, {"frequency_cm-1": 180, "symmetry": "Au", "allowed_in": "infrared", "gruneisen_parameter": 0.51, "slope_cm-1_per_GPa": 1.1, "kinetic_energy_and_motion": "O 48%, Ca 39%"}, {"frequency_cm-1": 181, "symmetry": "Ag", "allowed_in": "Raman", "gruneisen_parameter": 1.6, "slope_cm-1_per_GPa": 3.4, "kinetic_energy_and_motion": "Ca 62%, O 26%"}, {"frequency_cm-1": 189, "symmetry": "Bu", "allowed_in": "infrared", "gruneisen_parameter": 0.52, "slope_cm-1_per_GPa": 1.1, "kinetic_energy_and_motion": "O 48%, Ca 37%"}, {"frequency_cm-1": 190, "symmetry": "Bg", "allowed_in": "Raman", "gruneisen_parameter": 1.16, "slope_cm-1_per_GPa": 2.6, "kinetic_energy_and_motion": "O 39%, Al 32%, Ca 30%"}, {"frequency_cm-1": 191, "symmetry": "Ag", "allowed_in": "Raman", "gruneisen_parameter": 0.57, "slope_cm-1_per_GPa": 1.3, "kinetic_energy_and_motion": "Ca 45%, Al 30%, O 25%"}, {"frequency_cm-1": 192, "symmetry": "Au", "allowed_in": "infrared", "gruneisen_parameter": 1.96, "slope_cm-1_per_GPa": 4.4, "kinetic_energy_and_motion": "Ca 51%, O 45%"}, {"frequency_cm-1": 193, "symmetry": "Bu", "allowed_in": "infrared", "gruneisen_parameter": 0.97, "slope_cm-1_per_GPa": 2.2, "kinetic_energy_and_motion": "Ca 56%, O 28%, Al 16%"}, {"frequency_cm-1": 194, "symmetry": "Au", "allowed_in": "infrared", "gruneisen_parameter": 0.77, "slope_cm-1_per_GPa": 1.7, "kinetic_energy_and_motion": "Ca 51%, O 30%, Al 19%"}, {"frequency_cm-1": 199, "symmetry": "Au", "allowed_in": "infrared", "gruneisen_parameter": null, "slope_cm-1_per_GPa": null, "kinetic_energy_and_motion": "Ca 50%, O 38%"}, {"frequency_cm-1": 205, "symmetry": "Bg", "allowed_in": "Raman", "gruneisen_parameter": 1.33, "slope_cm-1_per_GPa": 3.2, "kinetic_energy_and_motion": "Ca 42%, O 38%, Al 20%"}, {"frequency_cm-1": 206, "symmetry": "Ag", "allowed_in": "Raman", "gruneisen_parameter": 1.07, "slope_cm-1_per_GPa": 2.5, "kinetic_energy_and_motion": "Ca 50%, O 33%, Al 17%"}, {"frequency_cm-1": 206, "symmetry": "Bu", "allowed_in": "infrared", "gruneisen_parameter": null, "slope_cm-1_per_GPa": null, "kinetic_energy_and_motion": "Ca 46%, O 36%, Al 18%"}, {"frequency_cm-1": 216, "symmetry": "Ag", "allowed_in": "Raman", "gruneisen_parameter": 0.74, "slope_cm-1_per_GPa": 1.9, "kinetic_energy_and_motion": "O 49%, Al 27%, Ca 24%"}, {"frequency_cm-1": 217, "symmetry": "Bu", "allowed_in": "infrared", "gruneisen_parameter": 0.44, "slope_cm-1_per_GPa": 1.1, "kinetic_energy_and_motion": "O 52%, Ca 27%, Al 22%"}, {"frequency_cm-1": 218, "symmetry": "Au", "allowed_in": "infrared", "gruneisen_parameter": 0.95, "slope_cm-1_per_GPa": 2.4, "kinetic_energy_and_motion": "O 42%, Ca 30%, Al 28%"}, {"frequency_cm-1": 219, "symmetry": "Ag", "allowed_in": "Raman", "gruneisen_parameter": 0.74, "slope_cm-1_per_GPa": 1.9, "kinetic_energy_and_motion": "O 50%, Al 28%, Ca 22%"}, {"frequency_cm-1": 225, "symmetry": "Bg", "allowed_in": "Raman", "gruneisen_parameter": 1.17, "slope_cm-1_per_GPa": 3.1, "kinetic_energy_and_motion": "O 42%, Ca 35%, Al 23%"}, {"frequency_cm-1": 230, "symmetry": "Ag", "allowed_in": "Raman", "gruneisen_parameter": 0.65, "slope_cm-1_per_GPa": 1.8, "kinetic_energy_and_motion": "O 46%, Al 29%, Ca 25%"}, {"frequency_cm-1": 238, "symmetry": "Au", "allowed_in": "infrared", "gruneisen_parameter": 0.56, "slope_cm-1_per_GPa": 1.6, "kinetic_energy_and_motion": "O 58%, Al 23%, Ca 19%"}, {"frequency_cm-1": 247, "symmetry": "Bu", "allowed_in": "infrared", "gruneisen_parameter": 1.24, "slope_cm-1_per_GPa": 3.6, "kinetic_energy_and_motion": "O 66%, Al 18%, Ca 16%"}, {"frequency_cm-1": 251, "symmetry": "Bg", "allowed_in": "Raman", "gruneisen_parameter": 1.11, "slope_cm-1_per_GPa": 3.2, "kinetic_energy_and_motion": "O 56%, Ca 32%"}, {"frequency_cm-1": 251, "symmetry": "Bu", "allowed_in": "infrared", "gruneisen_parameter": 1.85, "slope_cm-1_per_GPa": 5.4, "kinetic_energy_and_motion": "O 46%, Ca 44%"}, {"frequency_cm-1": 257, "symmetry": "Au", "allowed_in": "infrared", "gruneisen_parameter": 0.56, "slope_cm-1_per_GPa": 1.7, "kinetic_energy_and_motion": "O 62%, Al 26%"}, {"frequency_cm-1": 258, "symmetry": "Bg", "allowed_in": "Raman", "gruneisen_parameter": 0.51, "slope_cm-1_per_GPa": 1.5, "kinetic_energy_and_motion": "O 61%, Al 25%"}, {"frequency_cm-1": 262, "symmetry": "Bu", "allowed_in": "infrared", "gruneisen_parameter": 0.79, "slope_cm-1_per_GPa": 2.4, "kinetic_energy_and_motion": "Ca 40%, O 37%, Al 22%"}, {"frequency_cm-1": 267, "symmetry": "Ag", "allowed_in": "Raman", "gruneisen_parameter": 0.57, "slope_cm-1_per_GPa": 1.8, "kinetic_energy_and_motion": "O 54%, Al 31%, Ca 15%"}, {"frequency_cm-1": 272, "symmetry": "Ag", "allowed_in": "Raman", "gruneisen_parameter": 0.74, "slope_cm-1_per_GPa": 2.4, "kinetic_energy_and_motion": "O 70%, Al 22%"}, {"frequency_cm-1": 275, "symmetry": "Au", "allowed_in": "infrared", "gruneisen_parameter": 0.93, "slope_cm-1_per_GPa": 3.0, "kinetic_energy_and_motion": "O 60%, Al 23%, Ca 17%"}, {"frequency_cm-1": 276, "symmetry": "Bg", "allowed_in": "Raman", "gruneisen_parameter": 0.0, "slope_cm-1_per_GPa": 0.0, "kinetic_energy_and_motion": "Al 50%, O 42%"}, {"frequency_cm-1": 277, "symmetry": "Bu", "allowed_in": "infrared", "gruneisen_parameter": 0.5, "slope_cm-1_per_GPa": 1.6, "kinetic_energy_and_motion": "O 62%, Al 31%"}, {"frequency_cm-1": 277, "symmetry": "Ag", "allowed_in": "Raman", "gruneisen_parameter": 1.01, "slope_cm-1_per_GPa": 3.3, "kinetic_energy_and_motion": "O 67%, Ca 17%, Al 16%"}, {"frequency_cm-1": 284, "symmetry": "Bg", "allowed_in": "Raman", "gruneisen_parameter": 0.82, "slope_cm-1_per_GPa": 2.7, "kinetic_energy_and_motion": "O 60%, Al 32%"}, {"frequency_cm-1": 287, "symmetry": "Bu", "allowed_in": "infrared", "gruneisen_parameter": 0.54, "slope_cm-1_per_GPa": 1.8, "kinetic_energy_and_motion": "O 57%, Al 29%"}, {"frequency_cm-1": 290, "symmetry": "Bg", "allowed_in": "Raman", "gruneisen_parameter": 0.86, "slope_cm-1_per_GPa": 2.9, "kinetic_energy_and_motion": "O 58%, Al 29%"}, {"frequency_cm-1": 292, "symmetry": "Bu", "allowed_in": "infrared", "gruneisen_parameter": 0.53, "slope_cm-1_per_GPa": 1.8, "kinetic_energy_and_motion": "O 50%, Ca 34%, Al 15%"}, {"frequency_cm-1": 296, "symmetry": "Ag", "allowed_in": "Raman", "gruneisen_parameter": 0.47, "slope_cm-1_per_GPa": 1.6, "kinetic_energy_and_motion": "O 55%, Al 42%"}, {"frequency_cm-1": 296, "symmetry": "Au", "allowed_in": "infrared", "gruneisen_parameter": 0.83, "slope_cm-1_per_GPa": 2.9, "kinetic_energy_and_motion": "O 69%, Al 18%"}, {"frequency_cm-1": 299, "symmetry": "Bg", "allowed_in": "Raman", "gruneisen_parameter": 0.84, "slope_cm-1_per_GPa": 2.9, "kinetic_energy_and_motion": "O 53%, Ca 27%, Al 20%"}, {"frequency_cm-1": 299, "symmetry": "Ag", "allowed_in": "Raman", "gruneisen_parameter": 0.62, "slope_cm-1_per_GPa": 2.1, "kinetic_energy_and_motion": "O 56%, Al 38%"}, {"frequency_cm-1": 305, "symmetry": "Au", "allowed_in": "infrared", "gruneisen_parameter": 0.54, "slope_cm-1_per_GPa": 1.9, "kinetic_energy_and_motion": "O 53%, Al 32%, Ca 15%"}, {"frequency_cm-1": 309, "symmetry": "Bg", "allowed_in": "Raman", "gruneisen_parameter": 0.67, "slope_cm-1_per_GPa": 2.4, "kinetic_energy_and_motion": "O 45%, Al 31%, Ca 24%"}, {"frequency_cm-1": 313, "symmetry": "Bg", "allowed_in": "Raman", "gruneisen_parameter": 0.56, "slope_cm-1_per_GPa": 2.0, "kinetic_energy_and_motion": "O 69%, Al 22%"}, {"frequency_cm-1": 315, "symmetry": "Bu", "allowed_in": "infrared", "gruneisen_parameter": 0.36, "slope_cm-1_per_GPa": 1.3, "kinetic_energy_and_motion": "O 55%, Al 32%"}, {"frequency_cm-1": 317, "symmetry": "Au", "allowed_in": "infrared", "gruneisen_parameter": 0.37, "slope_cm-1_per_GPa": 1.4, "kinetic_energy_and_motion": "O 54%, Al 31%, Ca 15%"}, {"frequency_cm-1": 322, "symmetry": "Ag", "allowed_in": "Raman", "gruneisen_parameter": 0.77, "slope_cm-1_per_GPa": 2.9, "kinetic_energy_and_motion": "O 72%, Al 17%"}, {"frequency_cm-1": 341, "symmetry": "Au", "allowed_in": "infrared", "gruneisen_parameter": 0.35, "slope_cm-1_per_GPa": 1.4, "kinetic_energy_and_motion": "O 64%, Al 34%"}, {"frequency_cm-1": 342, "symmetry": "Bu", "allowed_in": "infrared", "gruneisen_parameter": -0.03, "slope_cm-1_per_GPa": -0.1, "kinetic_energy_and_motion": "O 64%, Al 32%"}, {"frequency_cm-1": 348, "symmetry": "Bu", "allowed_in": "infrared", "gruneisen_parameter": 0.4, "slope_cm-1_per_GPa": 1.6, "kinetic_energy_and_motion": "O 59%, Al 31%"}, {"frequency_cm-1": 351, "symmetry": "Au", "allowed_in": "infrared", "gruneisen_parameter": 0.12, "slope_cm-1_per_GPa": 0.5, "kinetic_energy_and_motion": "O 72%, Al 24%"}, {"frequency_cm-1": 351, "symmetry": "Bg", "allowed_in": "Raman", "gruneisen_parameter": 0.57, "slope_cm-1_per_GPa": 2.3, "kinetic_energy_and_motion": "O 63%, Al 28%"}, {"frequency_cm-1": 358, "symmetry": "Ag", "allowed_in": "Raman", "gruneisen_parameter": 0.51, "slope_cm-1_per_GPa": 2.1, "kinetic_energy_and_motion": "O 61%, Al 29%"}, {"frequency_cm-1": 366, "symmetry": "Bg", "allowed_in": "Raman", "gruneisen_parameter": 0.51, "slope_cm-1_per_GPa": 2.2, "kinetic_energy_and_motion": "O 59%, Al 31%"}, {"frequency_cm-1": 368, "symmetry": "Ag", "allowed_in": "Raman", "gruneisen_parameter": 0.76, "slope_cm-1_per_GPa": 3.3, "kinetic_energy_and_motion": "O 57%, Al 33%"}, {"frequency_cm-1": 373, "symmetry": "Bu", "allowed_in": "infrared", "gruneisen_parameter": 0.65, "slope_cm-1_per_GPa": 2.8, "kinetic_energy_and_motion": "O 62%, Al 30%"}, {"frequency_cm-1": 374, "symmetry": "Au", "allowed_in": "infrared", "gruneisen_parameter": 0.28, "slope_cm-1_per_GPa": 1.2, "kinetic_energy_and_motion": "O 61%, Al 34%"}, {"frequency_cm-1": 380, "symmetry": "Bu", "allowed_in": "infrared", "gruneisen_parameter": 0.3, "slope_cm-1_per_GPa": 1.3, "kinetic_energy_and_motion": "O 66%, Al 33%"}, {"frequency_cm-1": 392, "symmetry": "Au", "allowed_in": "infrared", "gruneisen_parameter": 0.6, "slope_cm-1_per_GPa": 2.7, "kinetic_energy_and_motion": "O 61%, Al 33%"}, {"frequency_cm-1": 393, "symmetry": "Ag", "allowed_in": "Raman", "gruneisen_parameter": 0.35, "slope_cm-1_per_GPa": 1.6, "kinetic_energy_and_motion": "O 59%, Al 38%"}, {"frequency_cm-1": 403, "symmetry": "Bg", "allowed_in": "Raman", "gruneisen_parameter": 0.6, "slope_cm-1_per_GPa": 2.8, "kinetic_energy_and_motion": "O 57%, Al 40%"}, {"frequency_cm-1": 406, "symmetry": "Au", "allowed_in": "infrared", "gruneisen_parameter": 0.14, "slope_cm-1_per_GPa": 0.7, "kinetic_energy_and_motion": "Al 52%, O 48%"}, {"frequency_cm-1": 409, "symmetry": "Bu", "allowed_in": "infrared", "gruneisen_parameter": 0.38, "slope_cm-1_per_GPa": 1.8, "kinetic_energy_and_motion": "O 64%, Al 32%"}, {"frequency_cm-1": 430, "symmetry": "Bu", "allowed_in": "infrared", "gruneisen_parameter": 0.16, "slope_cm-1_per_GPa": 0.8, "kinetic_energy_and_motion": "Al 59%, O 40%"}, {"frequency_cm-1": 431, "symmetry": "Au", "allowed_in": "infrared", "gruneisen_parameter": 0.42, "slope_cm-1_per_GPa": 2.1, "kinetic_energy_and_motion": "O 50%, Al 39%"}, {"frequency_cm-1": 431, "symmetry": "Ag", "allowed_in": "Raman", "gruneisen_parameter": 0.25, "slope_cm-1_per_GPa": 1.3, "kinetic_energy_and_motion": "O 56%, Al 40%"}, {"frequency_cm-1": 432, "symmetry": "Bg", "allowed_in": "Raman", "gruneisen_parameter": 0.31, "slope_cm-1_per_GPa": 1.6, "kinetic_energy_and_motion": "O 64%, Al 28%"}, {"frequency_cm-1": 444, "symmetry": "Ag", "allowed_in": "Raman", "gruneisen_parameter": 0.4, "slope_cm-1_per_GPa": 2.1, "kinetic_energy_and_motion": "O 81%, Al 17%"}, {"frequency_cm-1": 445, "symmetry": "Bu", "allowed_in": "infrared", "gruneisen_parameter": 0.5, "slope_cm-1_per_GPa": 2.6, "kinetic_energy_and_motion": "O 69%, Al 29%"}, {"frequency_cm-1": 445, "symmetry": "Au", "allowed_in": "infrared", "gruneisen_parameter": 0.63, "slope_cm-1_per_GPa": 3.3, "kinetic_energy_and_motion": "O 67%, Al 31%"}, {"frequency_cm-1": 448, "symmetry": "Ag", "allowed_in": "Raman", "gruneisen_parameter": 0.5, "slope_cm-1_per_GPa": 2.6, "kinetic_energy_and_motion": "O 70%, Al 25%"}, {"frequency_cm-1": 457, "symmetry": "Bg", "allowed_in": "Raman", "gruneisen_parameter": 0.49, "slope_cm-1_per_GPa": 2.6, "kinetic_energy_and_motion": "O 70%, Al 26%"}, {"frequency_cm-1": 464, "symmetry": "Bu", "allowed_in": "infrared", "gruneisen_parameter": 0.77, "slope_cm-1_per_GPa": 4.1, "kinetic_energy_and_motion": "O 71%, Al 27%"}, {"frequency_cm-1": 465, "symmetry": "Bg", "allowed_in": "Raman", "gruneisen_parameter": 0.46, "slope_cm-1_per_GPa": 2.5, "kinetic_energy_and_motion": "O 62%, Al 36%"}, {"frequency_cm-1": 471, "symmetry": "Ag", "allowed_in": "Raman", "gruneisen_parameter": 0.39, "slope_cm-1_per_GPa": 2.1, "kinetic_energy_and_motion": "O 70%, Al 26%"}, {"frequency_cm-1": 473, "symmetry": "Au", "allowed_in": "infrared", "gruneisen_parameter": 0.48, "slope_cm-1_per_GPa": 2.7, "kinetic_energy_and_motion": "O 68%, Al 28%"}, {"frequency_cm-1": 479, "symmetry": "Bg", "allowed_in": "Raman", "gruneisen_parameter": 0.46, "slope_cm-1_per_GPa": 2.6, "kinetic_energy_and_motion": "O 73%, Al 21%"}, {"frequency_cm-1": 520, "symmetry": "Ag", "allowed_in": "Raman", "gruneisen_parameter": 0.91, "slope_cm-1_per_GPa": 5.5, "kinetic_energy_and_motion": "O 93%"}, {"frequency_cm-1": 527, "symmetry": "Au", "allowed_in": "infrared", "gruneisen_parameter": 0.88, "slope_cm-1_per_GPa": 5.4, "kinetic_energy_and_motion": "O 82%, Al 15%"}, {"frequency_cm-1": 529, "symmetry": "Bg", "allowed_in": "Raman", "gruneisen_parameter": 1.01, "slope_cm-1_per_GPa": 6.2, "kinetic_energy_and_motion": "O 81%, Al 17%"}, {"frequency_cm-1": 542, "symmetry": "Bg", "allowed_in": "Raman", "gruneisen_parameter": 0.84, "slope_cm-1_per_GPa": 5.3, "kinetic_energy_and_motion": "O 77%, Al 22%"}, {"frequency_cm-1": 542, "symmetry": "Bu", "allowed_in": "infrared", "gruneisen_parameter": 0.75, "slope_cm-1_per_GPa": 4.7, "kinetic_energy_and_motion": "O 79%, Al 20%"}, {"frequency_cm-1": 551, "symmetry": "Bu", "allowed_in": "infrared", "gruneisen_parameter": 0.77, "slope_cm-1_per_GPa": 4.9, "kinetic_energy_and_motion": "O 66%, Al 34%"}, {"frequency_cm-1": 565, "symmetry": "Ag", "allowed_in": "Raman", "gruneisen_parameter": 0.79, "slope_cm-1_per_GPa": 5.2, "kinetic_energy_and_motion": "O 66%, Al 34%"}, {"frequency_cm-1": 571, "symmetry": "Bu", "allowed_in": "infrared", "gruneisen_parameter": 0.56, "slope_cm-1_per_GPa": 3.7, "kinetic_energy_and_motion": "O 64%, Al 36%"}, {"frequency_cm-1": 573, "symmetry": "Au", "allowed_in": "infrared", "gruneisen_parameter": 0.7, "slope_cm-1_per_GPa": 4.7, "kinetic_energy_and_motion": "O 70%, Al 30%; stretches Al–O"}, {"frequency_cm-1": 579, "symmetry": "Bg", "allowed_in": "Raman", "gruneisen_parameter": 0.62, "slope_cm-1_per_GPa": 4.2, "kinetic_energy_and_motion": "O 75%, Al 25%"}, {"frequency_cm-1": 582, "symmetry": "Au", "allowed_in": "infrared", "gruneisen_parameter": 0.73, "slope_cm-1_per_GPa": 5.0, "kinetic_energy_and_motion": "O 69%, Al 30%; stretches Al–O"}, {"frequency_cm-1": 609, "symmetry": "Au", "allowed_in": "infrared", "gruneisen_parameter": 0.66, "slope_cm-1_per_GPa": 4.7, "kinetic_energy_and_motion": "Al 50%, O 50%; stretches Al–O"}, {"frequency_cm-1": 612, "symmetry": "Ag", "allowed_in": "Raman", "gruneisen_parameter": 0.51, "slope_cm-1_per_GPa": 3.6, "kinetic_energy_and_motion": "O 66%, Al 34%; stretches Al–O"}, {"frequency_cm-1": 628, "symmetry": "Ag", "allowed_in": "Raman", "gruneisen_parameter": 0.54, "slope_cm-1_per_GPa": 3.9, "kinetic_energy_and_motion": "Al 63%, O 37%; stretches Al–O"}, {"frequency_cm-1": 634, "symmetry": "Au", "allowed_in": "infrared", "gruneisen_parameter": 0.66, "slope_cm-1_per_GPa": 4.9, "kinetic_energy_and_motion": "Al 51%, O 49%; stretches Al–O"}, {"frequency_cm-1": 636, "symmetry": "Bu", "allowed_in": "infrared", "gruneisen_parameter": 0.85, "slope_cm-1_per_GPa": 6.3, "kinetic_energy_and_motion": "O 62%, Al 38%; stretches Al–O"}, {"frequency_cm-1": 639, "symmetry": "Ag", "allowed_in": "Raman", "gruneisen_parameter": 0.67, "slope_cm-1_per_GPa": 5.0, "kinetic_energy_and_motion": "O 58%, Al 41%; stretches Al–O"}, {"frequency_cm-1": 650, "symmetry": "Bu", "allowed_in": "infrared", "gruneisen_parameter": 0.65, "slope_cm-1_per_GPa": 4.9, "kinetic_energy_and_motion": "Al 52%, O 47%; stretches Al–O"}, {"frequency_cm-1": 658, "symmetry": "Bu", "allowed_in": "infrared", "gruneisen_parameter": 0.64, "slope_cm-1_per_GPa": 4.9, "kinetic_energy_and_motion": "Al 60%, O 40%; stretches Al–O"}, {"frequency_cm-1": 658, "symmetry": "Bg", "allowed_in": "Raman", "gruneisen_parameter": 0.57, "slope_cm-1_per_GPa": 4.4, "kinetic_energy_and_motion": "Al 65%, O 34%; stretches Al–O"}, {"frequency_cm-1": 665, "symmetry": "Ag", "allowed_in": "Raman", "gruneisen_parameter": 0.63, "slope_cm-1_per_GPa": 4.9, "kinetic_energy_and_motion": "Al 58%, O 42%; stretches Al–O"}, {"frequency_cm-1": 667, "symmetry": "Au", "allowed_in": "infrared", "gruneisen_parameter": 0.72, "slope_cm-1_per_GPa": 5.6, "kinetic_energy_and_motion": "Al 57%, O 43%; stretches Al–O"}, {"frequency_cm-1": 667, "symmetry": "Bg", "allowed_in": "Raman", "gruneisen_parameter": 0.65, "slope_cm-1_per_GPa": 5.0, "kinetic_energy_and_motion": "Al 60%, O 40%; stretches Al–O"}, {"frequency_cm-1": 679, "symmetry": "Bg", "allowed_in": "Raman", "gruneisen_parameter": 0.48, "slope_cm-1_per_GPa": 3.8, "kinetic_energy_and_motion": "Al 53%, O 46%; stretches Al–O"}, {"frequency_cm-1": 695, "symmetry": "Bu", "allowed_in": "infrared", "gruneisen_parameter": 0.58, "slope_cm-1_per_GPa": 4.7, "kinetic_energy_and_motion": "Al 60%, O 40%; stretches Al–O"}, {"frequency_cm-1": 699, "symmetry": "Au", "allowed_in": "infrared", "gruneisen_parameter": 0.49, "slope_cm-1_per_GPa": 4.0, "kinetic_energy_and_motion": "Al 56%, O 43%; stretches Al–O"}, {"frequency_cm-1": 699, "symmetry": "Ag", "allowed_in": "Raman", "gruneisen_parameter": 0.77, "slope_cm-1_per_GPa": 6.3, "kinetic_energy_and_motion": "Al 64%, O 35%; stretches Al–O"}, {"frequency_cm-1": 711, "symmetry": "Bg", "allowed_in": "Raman", "gruneisen_parameter": 0.67, "slope_cm-1_per_GPa": 5.5, "kinetic_energy_and_motion": "Al 62%, O 37%; stretches Al–O"}, {"frequency_cm-1": 721, "symmetry": "Bu", "allowed_in": "infrared", "gruneisen_parameter": 0.56, "slope_cm-1_per_GPa": 4.7, "kinetic_energy_and_motion": "O 58%, Al 42%; stretches Al–O"}, {"frequency_cm-1": 734, "symmetry": "Ag", "allowed_in": "Raman", "gruneisen_parameter": 0.61, "slope_cm-1_per_GPa": 5.2, "kinetic_energy_and_motion": "O 51%, Al 48%; stretches Al–O"}, {"frequency_cm-1": 736, "symmetry": "Bg", "allowed_in": "Raman", "gruneisen_parameter": 0.59, "slope_cm-1_per_GPa": 5.1, "kinetic_energy_and_motion": "O 56%, Al 44%; stretches Al–O"}, {"frequency_cm-1": 749, "symmetry": "Bg", "allowed_in": "Raman", "gruneisen_parameter": 0.53, "slope_cm-1_per_GPa": 4.6, "kinetic_energy_and_motion": "O 80%, Al 20%; stretches Al–O"}, {"frequency_cm-1": 752, "symmetry": "Au", "allowed_in": "infrared", "gruneisen_parameter": 0.52, "slope_cm-1_per_GPa": 4.5, "kinetic_energy_and_motion": "O 53%, Al 47%; stretches Al–O"}, {"frequency_cm-1": 756, "symmetry": "Ag", "allowed_in": "Raman", "gruneisen_parameter": 0.45, "slope_cm-1_per_GPa": 4.0, "kinetic_energy_and_motion": "O 66%, Al 34%; stretches Al–O"}, {"frequency_cm-1": 760, "symmetry": "Au", "allowed_in": "infrared", "gruneisen_parameter": 0.53, "slope_cm-1_per_GPa": 4.7, "kinetic_energy_and_motion": "O 71%, Al 28%; stretches Al–O"}, {"frequency_cm-1": 761, "symmetry": "Bu", "allowed_in": "infrared", "gruneisen_parameter": 0.41, "slope_cm-1_per_GPa": 3.7, "kinetic_energy_and_motion": "O 69%, Al 31%; stretches Al–O"}, {"frequency_cm-1": 773, "symmetry": "Ag", "allowed_in": "Raman", "gruneisen_parameter": 0.52, "slope_cm-1_per_GPa": 4.7, "kinetic_energy_and_motion": "O 70%, Al 30%; stretches Al–O"}, {"frequency_cm-1": 775, "symmetry": "Bg", "allowed_in": "Raman", "gruneisen_parameter": 0.27, "slope_cm-1_per_GPa": 2.4, "kinetic_energy_and_motion": "O 73%, Al 27%; stretches Al–O"}, {"frequency_cm-1": 775, "symmetry": "Au", "allowed_in": "infrared", "gruneisen_parameter": 0.21, "slope_cm-1_per_GPa": 1.9, "kinetic_energy_and_motion": "O 69%, Al 31%; stretches Al–O"}, {"frequency_cm-1": 776, "symmetry": "Bu", "allowed_in": "infrared", "gruneisen_parameter": 0.46, "slope_cm-1_per_GPa": 4.2, "kinetic_energy_and_motion": "O 71%, Al 29%; stretches Al–O"}, {"frequency_cm-1": 785, "symmetry": "Bu", "allowed_in": "infrared", "gruneisen_parameter": 0.44, "slope_cm-1_per_GPa": 4.0, "kinetic_energy_and_motion": "O 73%, Al 27%; stretches Al–O"}, {"frequency_cm-1": 788, "symmetry": "Ag", "allowed_in": "Raman", "gruneisen_parameter": 0.25, "slope_cm-1_per_GPa": 2.3, "kinetic_energy_and_motion": "O 71%, Al 28%; stretches Al–O"}, {"frequency_cm-1": 790, "symmetry": "Au", "allowed_in": "infrared", "gruneisen_parameter": 0.6, "slope_cm-1_per_GPa": 5.5, "kinetic_energy_and_motion": "O 69%, Al 31%; stretches Al–O"}, {"frequency_cm-1": 794, "symmetry": "Bg", "allowed_in": "Raman", "gruneisen_parameter": 0.65, "slope_cm-1_per_GPa": 6.0, "kinetic_energy_and_motion": "O 70%, Al 30%; stretches Al–O"}, {"frequency_cm-1": 808, "symmetry": "Au", "allowed_in": "infrared", "gruneisen_parameter": 0.51, "slope_cm-1_per_GPa": 4.8, "kinetic_energy_and_motion": "O 76%, Al 24%; stretches Al–O"}, {"frequency_cm-1": 811, "symmetry": "Ag", "allowed_in": "Raman", "gruneisen_parameter": 0.8, "slope_cm-1_per_GPa": 7.6, "kinetic_energy_and_motion": "O 71%, Al 29%; stretches Al–O"}, {"frequency_cm-1": 814, "symmetry": "Bg", "allowed_in": "Raman", "gruneisen_parameter": 0.84, "slope_cm-1_per_GPa": 7.9, "kinetic_energy_and_motion": "O 70%, Al 30%; stretches Al–O"}, {"frequency_cm-1": 823, "symmetry": "Ag", "allowed_in": "Raman", "gruneisen_parameter": 0.71, "slope_cm-1_per_GPa": 6.8, "kinetic_energy_and_motion": "O 70%, Al 30%; stretches Al–O"}, {"frequency_cm-1": 823, "symmetry": "Bu", "allowed_in": "infrared", "gruneisen_parameter": 0.75, "slope_cm-1_per_GPa": 7.2, "kinetic_energy_and_motion": "O 70%, Al 30%; stretches Al–O"}, {"frequency_cm-1": 834, "symmetry": "Au", "allowed_in": "infrared", "gruneisen_parameter": 0.67, "slope_cm-1_per_GPa": 6.5, "kinetic_energy_and_motion": "O 73%, Al 27%; stretches Al–O"}, {"frequency_cm-1": 840, "symmetry": "Bg", "allowed_in": "Raman", "gruneisen_parameter": 0.46, "slope_cm-1_per_GPa": 4.5, "kinetic_energy_and_motion": "O 81%, Al 19%; stretches Al–O"}, {"frequency_cm-1": 844, "symmetry": "Bu", "allowed_in": "infrared", "gruneisen_parameter": 0.51, "slope_cm-1_per_GPa": 5.0, "kinetic_energy_and_motion": "O 72%, Al 28%; stretches Al–O"}, {"frequency_cm-1": 852, "symmetry": "Ag", "allowed_in": "Raman", "gruneisen_parameter": 0.4, "slope_cm-1_per_GPa": 4.0, "kinetic_energy_and_motion": "O 79%, Al 21%; stretches Al–O"}, {"frequency_cm-1": 853, "symmetry": "Bu", "allowed_in": "infrared", "gruneisen_parameter": 0.62, "slope_cm-1_per_GPa": 6.2, "kinetic_energy_and_motion": "O 72%, Al 27%; stretches Al–O"}, {"frequency_cm-1": 857, "symmetry": "Ag", "allowed_in": "Raman", "gruneisen_parameter": 0.5, "slope_cm-1_per_GPa": 5.0, "kinetic_energy_and_motion": "O 78%, Al 22%; stretches Al–O"}, {"frequency_cm-1": 861, "symmetry": "Bg", "allowed_in": "Raman", "gruneisen_parameter": 0.35, "slope_cm-1_per_GPa": 3.5, "kinetic_energy_and_motion": "O 73%, Al 26%; stretches Al–O"}, {"frequency_cm-1": 864, "symmetry": "Ag", "allowed_in": "Raman", "gruneisen_parameter": 0.47, "slope_cm-1_per_GPa": 4.7, "kinetic_energy_and_motion": "O 79%, Al 21%; stretches Al–O"}, {"frequency_cm-1": 868, "symmetry": "Bu", "allowed_in": "infrared", "gruneisen_parameter": 0.5, "slope_cm-1_per_GPa": 5.1, "kinetic_energy_and_motion": "O 75%, Al 25%; stretches Al–O"}, {"frequency_cm-1": 869, "symmetry": "Au", "allowed_in": "infrared", "gruneisen_parameter": 0.68, "slope_cm-1_per_GPa": 6.9, "kinetic_energy_and_motion": "O 68%, Al 31%; stretches Al–O"}, {"frequency_cm-1": 875, "symmetry": "Bg", "allowed_in": "Raman", "gruneisen_parameter": 0.62, "slope_cm-1_per_GPa": 6.3, "kinetic_energy_and_motion": "O 73%, Al 26%; stretches Al–O"}, {"frequency_cm-1": 877, "symmetry": "Au", "allowed_in": "infrared", "gruneisen_parameter": 0.43, "slope_cm-1_per_GPa": 4.4, "kinetic_energy_and_motion": "O 79%, Al 21%; stretches Al–O"}, {"frequency_cm-1": 879, "symmetry": "Bg", "allowed_in": "Raman", "gruneisen_parameter": 0.4, "slope_cm-1_per_GPa": 4.1, "kinetic_energy_and_motion": "O 74%, Al 26%; stretches Al–O"}, {"frequency_cm-1": 883, "symmetry": "Au", "allowed_in": "infrared", "gruneisen_parameter": 0.47, "slope_cm-1_per_GPa": 4.8, "kinetic_energy_and_motion": "O 75%, Al 24%; stretches Al–O"}, {"frequency_cm-1": 893, "symmetry": "Bu", "allowed_in": "infrared", "gruneisen_parameter": 0.36, "slope_cm-1_per_GPa": 3.8, "kinetic_energy_and_motion": "O 78%, Al 22%; stretches Al–O"}], "bulk_modulus_GPa": 86, "percent_change_of_axes_for_1_percent_of_volume": {"a": 0.53, "b": 0.31, "c": 0.16}}, "ground_state": {"method": "r²SCAN", "program": "dft", "energy_above_hull_meV_per_atom": 10, "magnetic_order": "none"}, "notes_on_the_results": {"notes": ["The lines at 162, 199 and 206 cm⁻¹ move too unevenly on the two sides to have a single slope. Squeezing and stretching give Grüneisen parameters of 1.66 and 0.64 at 162 cm⁻¹; 1.40 and 0.64 at 199 cm⁻¹; 2.00 and 1.06 at 206 cm⁻¹. Any other figure for such a line is the mean of the two sides', and counts as no value.", "A separate calculation of its harmonic spectrum, by frozen waves, found no imaginary mode at its own wavevectors.", "The remaining notes are on the crystal's structure and ground state.", "The crystal lies 10 meV per atom above another structure of this formula, one from the Materials Project in space group P2_1/m."]}, "run_times": {"this_property": ["r²SCAN relaxation in a fixed cell, 9 runs (56 atoms, 60 k-points): from 39 s (2 steps) to 67 s (5 steps) on 16 vCPUs (AMD EPYC), summing to 8.6 min.", "r²SCAN DFPT Γ-point phonons with their ground state, 3 runs (56 atoms, 18 k-points): 3.5 to 7.2 min each on 16 vCPUs (Intel Xeon), summing to 14 min.", "Together these used 6.1 vCPU-hours."]}}